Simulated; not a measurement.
{"formula": "Cd2ScSbO6", "space_group": "R3", "property": "band gap", "method": {"name": "HSE06, without phonons or spin–orbit coupling, but for the values that name the coupling", "program": "dft", "known_error": "In our tests on 31 oxides and halides of Zn, Cd, Ga, In, Ge, Sn or Sb, HSE06's gap was nearly always narrower than the measured one, by 0.55 eV on average."}, "notes": ["The change that spin–orbit coupling makes to the gap is from HSE06 made self-consistent with it."], "values": {"band_gap_eV": 3.64, "gap_type": "direct", "valence_top_at": "Γ", "conduction_bottom_at": "Γ", "least_direct_gap_eV": 3.64, "band_gap_with_spin_orbit_eV": 3.63, "least_direct_gap_with_spin_orbit_eV": 3.63}, "structure": {"cell": {"a": 5.494, "c": 13.991}, "sites": [["Cd", "3a", 0, 0, 0], ["Cd", "3a", 0, 0, 0.4973], ["Sc", "3a", 0, 0, 0.23], ["Sb", "3a", 0, 0, 0.7271], ["O", "9b", 0.0025, 0.3987, 0.4691], ["O", "9b", 0.0735, 0.7191, 0.3065]], "relaxed_in": "r²SCAN", "starting_structure": "a calculated one from the Alexandria database"}, "ground_state": {"method": "r²SCAN", "program": "dft", "energy_above_hull_meV_per_atom": 0, "band_gap_eV": 2.64, "band_gap_with_spin_orbit_eV": 2.63, "magnetic_order": "none"}, "run_times": {"this_property": ["HSE06 single point with band energies (10 atoms, 98 k-points, bands at 2 k-points): 21 s on 16 vCPUs (AMD EPYC).", "HSE06 single point (10 atoms, 3×3×3 k-mesh): 6 s on 16 vCPUs (AMD EPYC).", "HSE06+SOC single point (10 atoms, 3×3×3 k-mesh): 31 s on 16 vCPUs (AMD EPYC).", "Together these used 15 vCPU-minutes."]}}